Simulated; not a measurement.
{"series": "HF splitting across the bonds of amorphous Zr₂Al₂O₇", "what_changes": "the bond", "about": "These values are gathered from the members' own records, and the series may have further members that aren't given here. A pair of members is compared in the methods that have both. The methods disagree on it if two put it in opposite orders, each by more than any stated margin, and it's otherwise too close to tell if one is within that margin. Signs are counted likewise. A percentage is null where the mean size is within the margin. Agreement between methods doesn't show that they're right.", "quantities": [{"quantity": "the lowest energy of reaction, in eV", "methods_and_checks": ["Plane-wave PAW DFT in VASP 6.6.1, at Γ, in periodic amorphous cells with no surface, which a learned potential quenched or annealed and DFT relaxed. The learned potential PET-MAD searched the bonds, and r²SCAN+rVV10 repeated a few. The other methods are single points at its structures. A molecule H–Y splits across a bond M–X, to give M–Y and X–H. It reacts, with no second one to help it, and energies have no zero-point term. A top is a path's highest saddle, and its barrier counts from the lowest minimum found before it, inside the film. A lowest value is among the few bonds that DFT repeated, and a typical one is a mean over about three near the potential's median. Energies over the free gas include the strain of making room in a cell of fixed volume, which a surface would spare, and which can outweigh the bonds' own energies in a dense film or for a large molecule. At a metal, Y usually ends among several cations, of which M is only one and needn't be the nearest, so a film's different bonds can give much the same products. In a silicate X may have no second Si, so that the reaction there cuts no bridge between two Si. These reactions missed our thin check against measurements: the lowest energies of reaction were about 1.1 eV (530%) too low, the measured ones lay between our lowest and typical ones, and one of three orders was wrong. In small molecules all four functionals put such tops about 0.2 eV (15%) under CCSD(T)'s, so their agreement doesn't bound the error. A typical value is also unsure by about 0.2 eV (11 to 27%), from the choice of bonds. In films with a metal, a harder search moved values by up to 0.4 eV (about half their size), and a large molecule's typical ones by far more."], "members": [{"member": "Al–O", "note": "M and X stay bonded.", "r²SCAN+rVV10": -1.34, "r²SCAN": -1.14, "rev-vdW-DF2": -1.05, "PBE0-D3(BJ)": -1.17}, {"member": "Zr–O", "r²SCAN+rVV10": -1.55, "r²SCAN": -1.32, "rev-vdW-DF2": -1.24, "PBE0-D3(BJ)": -1.31}], "agreement": {"margin": 0.1, "all methods": {"on_each_member's_sign": {"agree": 2, "disagree": 0}, "on_each_pair's_order": {"agree": 1, "disagree": 0}}, "r²SCAN against r²SCAN+rVV10": {"on_each_member's_sign": {"agree": 2, "disagree": 0}, "on_each_pair's_order": {"agree": 1, "disagree": 0}, "mean_difference": 0.215, "mean_absolute_difference_as_percent_of_the_mean_size": 14.9, "mean_absolute_difference_in_changes_between_members_as_percent_of_their_mean_size": 14.3}, "rev-vdW-DF2 against r²SCAN+rVV10": {"on_each_member's_sign": {"agree": 2, "disagree": 0}, "on_each_pair's_order": {"agree": 1, "disagree": 0}, "mean_difference": 0.3, "mean_absolute_difference_as_percent_of_the_mean_size": 20.8, "mean_absolute_difference_in_changes_between_members_as_percent_of_their_mean_size": 9.5}, "PBE0-D3(BJ) against r²SCAN+rVV10": {"on_each_member's_sign": {"agree": 2, "disagree": 0}, "on_each_pair's_order": {"agree": 1, "disagree": 0}, "mean_difference": 0.205, "mean_absolute_difference_as_percent_of_the_mean_size": 14.2, "mean_absolute_difference_in_changes_between_members_as_percent_of_their_mean_size": 33.3}}}, {"quantity": "a typical energy of reaction, in eV", "methods_and_checks": ["Plane-wave PAW DFT in VASP 6.6.1, at Γ, in periodic amorphous cells with no surface, which a learned potential quenched or annealed and DFT relaxed. The learned potential PET-MAD searched the bonds, and r²SCAN+rVV10 repeated a few. The other methods are single points at its structures. A molecule H–Y splits across a bond M–X, to give M–Y and X–H. It reacts, with no second one to help it, and energies have no zero-point term. A top is a path's highest saddle, and its barrier counts from the lowest minimum found before it, inside the film. A lowest value is among the few bonds that DFT repeated, and a typical one is a mean over about three near the potential's median. Energies over the free gas include the strain of making room in a cell of fixed volume, which a surface would spare, and which can outweigh the bonds' own energies in a dense film or for a large molecule. At a metal, Y usually ends among several cations, of which M is only one and needn't be the nearest, so a film's different bonds can give much the same products. In a silicate X may have no second Si, so that the reaction there cuts no bridge between two Si. These reactions missed our thin check against measurements: the lowest energies of reaction were about 1.1 eV (530%) too low, the measured ones lay between our lowest and typical ones, and one of three orders was wrong. In small molecules all four functionals put such tops about 0.2 eV (15%) under CCSD(T)'s, so their agreement doesn't bound the error. A typical value is also unsure by about 0.2 eV (11 to 27%), from the choice of bonds. In films with a metal, a harder search moved values by up to 0.4 eV (about half their size), and a large molecule's typical ones by far more."], "members": [{"member": "Al–O", "note": "It's over 3 bonds. The potential found a path of this reaction's own at only 9 of 24 random bonds. M and X stay bonded at 2 of them. A doubt at one of them: With the gas taken from the path's start, the film relaxes to a form 0.21 eV over its first, so energies over the bare film may be too high by as much.", "r²SCAN+rVV10": -0.51, "r²SCAN": -0.31, "rev-vdW-DF2": -0.11, "PBE0-D3(BJ)": -0.36}, {"member": "Zr–O", "note": "It's over 2 bonds. The potential found a path of this reaction's own at only 7 of 24 random bonds. M and X stay bonded at 1 of them.", "r²SCAN+rVV10": 0.16, "r²SCAN": 0.38, "rev-vdW-DF2": 0.41, "PBE0-D3(BJ)": 0.26}], "agreement": {"margin": 0.1, "all methods": {"on_each_member's_sign": {"agree": 2, "disagree": 0}, "on_each_pair's_order": {"agree": 1, "disagree": 0}}, "r²SCAN against r²SCAN+rVV10": {"on_each_member's_sign": {"agree": 2, "disagree": 0}, "on_each_pair's_order": {"agree": 1, "disagree": 0}, "mean_difference": 0.21, "mean_absolute_difference_as_percent_of_the_mean_size": 62.7, "mean_absolute_difference_in_changes_between_members_as_percent_of_their_mean_size": 3.0}, "rev-vdW-DF2 against r²SCAN+rVV10": {"on_each_member's_sign": {"agree": 2, "disagree": 0}, "on_each_pair's_order": {"agree": 1, "disagree": 0}, "mean_difference": 0.325, "mean_absolute_difference_as_percent_of_the_mean_size": 97.0, "mean_absolute_difference_in_changes_between_members_as_percent_of_their_mean_size": 22.4}, "PBE0-D3(BJ) against r²SCAN+rVV10": {"on_each_member's_sign": {"agree": 2, "disagree": 0}, "on_each_pair's_order": {"agree": 1, "disagree": 0}, "mean_difference": 0.125, "mean_absolute_difference_as_percent_of_the_mean_size": 37.3, "mean_absolute_difference_in_changes_between_members_as_percent_of_their_mean_size": 7.5}}}]}